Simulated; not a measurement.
{"formula": "Fe6Ge2P", "space_group": "P-62m", "property": "optical response and colour of a metal", "method": {"name": "r²SCAN", "program": "dft", "known_error": "In our tests on 21 metals, its reflectance near 633 nm missed the measured one by 4 percentage points in the median, but by 19 to 28 in copper, TiN and AuAl₂, and in an earlier test by 38 in VN."}, "notes": ["The spectrum is that of independent particles, without local fields or spin–orbit coupling. The free electrons' damping isn't calculated, but taken as 0.1 eV. The transitions between bands are smeared by 0.1 eV, and their lifetimes, which would smooth peaks and dips, are left out.", "A reflectance is a flat surface's at normal incidence, and the colour is that of its mirror reflection in daylight. They and ε are means over polarisations. The film is free-standing and has that mean ε, and the sunlight is AM1.5G. The sphere is far smaller than the wavelength, and a value for a range is a mean over photon energy.", "These are the figures of the magnetic order that is given, and can change much with that order. The plasma energy and colour can be far off if the moments are false.", "The lowest plasmon is taken as the first energy at which ε₁ rises through zero with an ε₂ under 2, or under 5 if that zero is sharp. The strongest peak of energy loss can lie far higher. Over 8 eV ε₁ often grazes zero, so the plasmon can be many eV wide, and another zero could have counted. Its energy hasn't been tested against measurement.", "The remaining notes are on the crystal's structure and ground state.", "r²SCAN puts the magnetic metals Cr, Fe and Co too low in energy beside many of their compounds, so one that has been made can seem unstable, most of all where that element is among its competing phases.", "r²SCAN can give a metal moments that are too large, or that the real one lacks, and can choose the wrong order."], "structure": {"cell": {"a": 6.357, "c": 3.08}, "sites": [["Fe", "3f", 0.2516, 0, 0], ["Fe", "3g", 0.6124, 0, 0.5], ["Ge", "2c", "1/3", "2/3", 0], ["P", "1b", 0, 0, 0.5]], "relaxed_in": "r²SCAN", "starting_structure": "a guess, made by putting other elements into another crystal's structure, and relaxing or resizing it with learned potentials"}, "values": {"unscreened_plasma_energy_of_free_electrons_eV": 3.66, "least_unscreened_plasma_energy_over_polarisations_eV": 3.45, "polarisation_of_plasmon_and_onset": "along c", "lowest_plasmon_eV": 21.11, "interband_onset_eV": null, "reflectance_percent": {"450 nm": 52, "550 nm": 59, "633 nm": 60, "650 nm": 60}, "permittivity_at_633_nm": {"ε1": -2.7, "ε2": 26}, "interband_ε2": {"0.5 eV": 39, "0.75 eV": 33, "1 eV": 42, "1.25 eV": 38, "1.5 eV": 33, "2 eV": 26, "3 eV": 12, "5 eV": 9.3}, "plasmonic_quality_−ε1/ε2_at_633_nm": 0.1, "colour_CIELAB": {"L*": 81, "a*": -1, "b*": 7, "C*": 7}, "sunlight_absorbed_by_an_opaque_piece_percent": 41, "daylight_through_a_10_nm_film_percent": 21, "width_of_hyperbolic_range_eV": 0.0, "absorption_of_a_small_sphere_in_water_um2_per_um3": {"400 to 700 nm": 16, "700 to 1350 nm": 3.8}, "mean_interband_ε2_from_800_to_2500_nm": 37}, "ground_state": {"method": "r²SCAN", "program": "dft", "energy_above_hull_meV_per_atom": 48, "magnetic_order": "ferromagnetic"}, "notes_on_the_results": {"notes": ["The free electrons' plasma energy is 3.66 eV (3.4 across c and 4.1 along c). The plasmon is given for light polarised along c, where the crystal conducts best. That polarisation's ε₁ first rises through zero at 0.62 eV, but with an ε₂ of 40 that is too damped to count as a plasmon. The lowest zero that is sharp, or has little loss, is the plasmon at 21.11 eV.", "Up to 8 eV, the mean ε₂ of the transitions between bands has local peaks of 44 at 1.1 eV and 10 at 5.3 eV. For light polarised along c, the ε₂ of the transitions between bands is already over 1 at 0.3 eV, the lowest energy that is looked at, so no onset is given. A clear window, in which it stays under 1 just above the plasmon, is looked for only where the plasmon lies under 5 eV.", "The absorption of a small sphere of it in water has no strong, clear peak between 0.5 and 5 eV, but rises to 40 μm² per μm³ by 5 eV. The sphere's plasmon needs ε₁ near −3.5 and a small ε₂.", "From 5.52 eV to 6.29 eV, ε₁ is negative for one polarisation and positive for another, and that is the widest of several such stretches. But to count as hyperbolic it has to be larger in size than ε₂ in both, and no such range is 0.05 eV wide. Within that stretch it comes nearest at 6.16 eV, where ε is −1.7 + 7.9i across c and 0.77 + 9.5i along c."]}, "run_times": {"this_property": ["r²SCAN single point with independent-particle optics (9 atoms, 1,024 k-points, 139 bands, k·p interpolation between the k-points, spin-polarised): 4.3 min on 4 vCPUs (AMD EPYC)."]}}